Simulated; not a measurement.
{"formula": "Li2BaSnTe4", "space_group": "I-42m", "property": "refractive index and optical absorption", "method": {"name": "r²SCAN+rVV10 by independent particles, moved to HSE06's gap, without excitons, local fields, phonons or spin–orbit coupling", "program": "dft", "known_error": "In our tests on 54 crystals with direct gaps over 1.2 eV, it missed the refractive index measured below the gap by 3% on average, while Abbe numbers were about a quarter too high, and absorption near the edge was often only half the measured."}, "notes": ["If p, d or f levels of Te form a band edge, spin–orbit coupling mixes them, which can brighten a weak or forbidden transition, though not one that parity forbids, and can shrink the spread between polarisations.", "The onsets share the error of HSE06's gap. In our tests on 150 semiconductors to which it gave 1 to 4 eV, HSE06 missed the measured gap by 0.3 eV on average, and was up to about 1 eV too narrow in ionic ones.", "Coordinates of k are in the reciprocal axes of the conventional cell.", "The remaining notes are on the crystal's structure and ground state.", "Without spin–orbit coupling, a narrow gap in r²SCAN+rVV10 of a compound of Sb, Te, Hg or Tl can be too wide as well as too narrow."], "caution": "Some of these results are doubtful; see the notes after them.", "values": {"refractive_index_at_long_wavelengths": 2.61, "electronic_permittivity": 6.8, "refractive_index_at_589_nm": 2.98, "refractive_index_at_589_nm_by_polarisation": {"across c": 3.03, "along c": 2.88}, "birefringence_at_long_wavelengths": 0.094, "birefringence_at_589_nm": 0.156, "abbe_number": null, "onset_of_direct_absorption_at_1_per_μm_eV": 2.22, "onset_above_band_gap_eV": 1.0, "onset_of_direct_absorption_at_10_per_μm_eV": 2.71, "direct_absorption_at_589_nm_per_μm": 0.65, "efficiency_of_an_ideal_solar_cell_0.5_μm_thick_by_direct_absorption_percent": 11.1}, "structure": {"cell": {"a": 7.72, "c": 8.914}, "sites": [["Li", "4d", 0, 0.5, 0.25], ["Ba", "2a", 0, 0, 0], ["Sn", "2b", 0, 0, 0.5], ["Te", "8i", 0.2065, 0.2065, 0.3238]], "relaxed_in": "r²SCAN+rVV10", "starting_structure": "a calculated one, made by putting other elements into a structure from the Materials Project or the Crystallography Open Database and relaxing it with the learned potential PET-OMat"}, "ground_state": {"method": "r²SCAN+rVV10", "program": "dft", "energy_above_hull_meV_per_atom": 2, "magnetic_order": "none"}, "notes_on_the_results": {"notes": ["Every transition is moved up by 0.41 eV, which makes the least direct gap 1.22 eV, as in HSE06. That is also its band gap.", "The transition across r²SCAN+rVV10's least direct gap, at the zone-boundary point k = (0, 0, 1), is forbidden or nearly so: its Kane energy 2|p|²/m is under 0.01 eV. The first transition at that point whose mean Kane energy is 1 eV or more lies 2.13 eV higher.", "Direct absorption that is under 1 per μm, but can still matter in a thick piece, begins at the least direct gap of 1.22 eV.", "Some polarisation reaches 1 per μm at 2.18 eV, and at 2.36 eV all of them do, a spread of 0.18 eV. By axis, it is first reached at 2.18 eV across c and 2.36 eV along c.", "Up to 8 eV, the mean ε₂, smoothed by 0.1 eV, has peaks of 8.6 at 3.0 eV and 11 at 5.0 eV.", "Light of 589 nm lies above the direct gap, so the index there is the real part of a complex one, which we haven't tested and which can change fast with the wavelength. The mean index rises by 0.4840 from 656 to 486 nm, for an Abbe number of 4.1, which doesn't count, since the crystal absorbs at or near those wavelengths.", "Sunlight (AM1.5G) offers 38.9 mA/cm² above the band gap of 1.22 eV, of which a film 500 nm thick on a mirror, with no reflection at its front, absorbs 13.4. With only the radiative loss of a perfect absorber with that gap, a film's efficiency would be 11.1%."]}, "run_times": {"this_property": ["HSE06 single point with band energies (8 atoms, 75 k-points, bands at 1 k-point): 15 s on 16 vCPUs (AMD EPYC).", "r²SCAN+rVV10 single point with independent-particle optics (8 atoms, 5×5×5 k-mesh, 99 bands, k·p interpolation between the k-points): 1.8 min on 4 vCPUs (Intel Xeon).", "r²SCAN+rVV10 single point with independent-particle optics (8 atoms, 5×5×5 k-mesh, 1 k-point for the optics, 19 empty bands): 29 s on 4 vCPUs (Intel Xeon).", "Together these used 13 vCPU-minutes."]}}